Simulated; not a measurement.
{"formula": "NaCl", "space_group": "Fm-3m", "property": "relaxed structure and ground state", "method": {"name": "r²SCAN", "program": "ABINIT 10.8.3", "in_general": "The crystal is relaxed with density functional theory in ABINIT, a plane-wave PAW code, using r²SCAN, a meta-GGA functional, with spin. DFT starts from a learned potential's guess (PET-MAD or PET-OMat) where that lies near the starting structure, and from the starting structure too where the guess goes far. A few collinear magnetic orders are tried wherever a moment survives, and the relaxation keeps the starting symmetry unless such an order lowers it. All this is at 0 K, for perfectly ordered crystals, without zero-point energy, spin–orbit coupling, a Hubbard U or long-range dispersion forces. ABINIT's PAW files are the JTH set, which was made with PBE."}, "values": {"volume_Å3_per_atom": 22.18, "density_g_per_cm3": 2.19, "formation_energy_eV_per_atom": -2.092, "band_gap_eV": 5.94, "least_direct_gap_eV": 5.94, "magnetic_order": "none"}, "structure": {"cell": {"a": 5.619}, "sites": [["Na", "4a", 0, 0, 0], ["Cl", "4b", 0.5, 0.5, 0.5]], "relaxed_in": "r²SCAN", "starting_structure": "a measured one from the Crystallography Open Database", "before_relaxation": {"space_group": "Fm-3m", "cell": {"a": 5.639}, "sites": [["Na", "4a", 0, 0, 0], ["Cl", "4b", 0.5, 0.5, 0.5]]}}, "measured": ["Measured at 295 K: a = 5.639 Å (Jürgens et al., Inorganic Chemistry, 2000; COD 4300180). The relaxed volume is 1.1% smaller."], "notes_on_the_results": {"notes": ["Relaxed NaCl: space group Fm-3m, 2 atoms in the primitive cell, 22.18 Å³ per atom, 2.19 g/cm³", "Neighbours: Na has 6 Cl at 2.81 Å [NaCl₆ octahedron]. Cl has 6 Na at 2.81 Å. The shortest Na–Na distance is 3.97 Å.", "Formation energy: −2.092 eV per atom, from bcc Na (space group Im-3m) and Cl₂ molecules.", "Magnetism: no moments survive from a start with parallel spins.", "Band gap (r²SCAN): 5.94 eV, direct, at Γ."]}, "run_times": {"this_calculation": ["ABINIT, r²SCAN single point, 2 runs (2 atoms): 21 s (432 k-points) and 25 s (5×5×5 k-mesh, spin-polarised, light settings) on 16 vCPUs (AMD EPYC).", "The learned potential PET-OMat, finite-difference Hessian to precondition DFT's relaxation (2 atoms): 16 s on 4 vCPUs (AMD EPYC).", "ABINIT, r²SCAN relaxation (2 atoms, 5×5×5 k-mesh, 3 steps): 46 s on 16 vCPUs (AMD EPYC).", "ABINIT, r²SCAN single point with band energies (2 atoms, 6×6×6 k-mesh, bands at 70 k-points): 26 s on 16 vCPUs (AMD EPYC).", "Together these used 33 vCPU-minutes."]}}